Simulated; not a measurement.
{"formula": "Mg2CdAs2", "space_group": "P3m1", "property": "orbital make-up of the electronic states", "method": {"name": "r²SCAN, with Löwdin's projections of the states", "program": "our DFT code", "known_error": "In our tests on 61 crystals, our DFT code and VASP agreed within 0.05 eV on a centre and 1 point on a share nine times in ten, but another choice of orbitals often changes a share by 10 to 60% of itself, and typically moves a centre by 0.1 eV, or by 0.3 for an early metal's d and 0.7 for a metal's p."}, "notes": ["Our DFT code projects the states on free atoms' orbitals, made orthogonal by Löwdin's method, and our own script averages over energy, so counts and shares are approximate.", "A shell's centre is the mean energy of the middle 80% of its filled states, over all its element's atoms, and its marks are the means around their 10% and 90% points. Its count includes its share of the bonds, so a formally empty shell has one too.", "In our tests against measurement (in arXiv:1505.05245 and arXiv:2007.11150), r²SCAN put the d states of Zn and Cd 1.6 to 3.2 eV too high.", "Energies are from the valence-band top, and states are counted down to −17 eV. A shell may have gaps between its marks, so its centre is a mean and needn't be a level. Weight in a distant band can pull a mark far out, and the centre too.", "The shares of the highest filled and the lowest empty state are means over any states that are degenerate with them. Those within 0.3 eV can differ, since a flatter band nearby can outweigh that state."], "caution": "Some of these results are doubtful; see the notes after them.", "structure": {"cell": {"a": 4.278, "c": 6.853}, "sites": [["Mg", "1a", 0, 0, 0], ["Mg", "1b", "1/3", "2/3", 0.3597], ["Cd", "1c", "2/3", "1/3", 0.7316], ["As", "1a", 0, 0, 0.5844], ["As", "1c", "2/3", "1/3", 0.1367]], "relaxed_in": "r²SCAN", "starting_structure": "a calculated one, made by putting other elements into a structure from the Materials Project or the Crystallography Open Database and relaxing it with the learned potential PET-OMat"}, "values": {"filled_shells": {"Cd 4d": {"electrons_per_atom": 10.0, "centre_eV": -9.0, "lower_mark_eV": -9.4, "upper_mark_eV": -8.6}, "As 4s": {"electrons_per_atom": 1.8, "centre_eV": -10.79, "lower_mark_eV": -11.6, "upper_mark_eV": -6.5}, "As 4p": {"electrons_per_atom": 4.9, "centre_eV": -2.57, "lower_mark_eV": -4.8, "upper_mark_eV": -0.9}}, "shares_within_0.3_eV_of_the_valence_band_top_percent": {"As 4p": 93, "Cd 4d": 3, "the rest": 4}, "shares_within_0.3_eV_of_the_conduction_band_bottom_percent": {"As 4p": 10, "As 4s": 7, "the rest": 83}, "shares_of_the_highest_filled_state_percent": {"As 4p": 93, "Cd 4d": 2, "As 4s": 2, "the rest": 4}, "shares_of_the_lowest_empty_state_percent": {"As 4s": 38, "As 4p": 7, "the rest": 55}}, "ground_state": {"method": "r²SCAN", "program": "our DFT code", "energy_above_hull_meV_per_atom": 34, "magnetic_order": "none"}, "notes_on_the_results": {"notes": ["The rest of the states lies in shells that aren't named, such as most elements' outer s, or in no orbital, as between the atoms. At the conduction-band bottom it is so large that the named shells are a poor description. Most metals' empty p shells aren't projected on, so their neighbours' counts and shares take in part of that weight.", "The remaining notes are on the crystal's structure and ground state.", "At its size, the gap in r²SCAN is typically 20 to 40% too narrow, by our tests, and can be under half the real one."]}, "run_times": {"this_property": ["Our DFT code, r²SCAN single point with density of states (5 atoms, 320 k-points, 1,800-point k-mesh for the density of states): 60 s on 4 vCPUs (Intel Xeon)."]}}